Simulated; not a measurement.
{"formula": "K2TiSb2Se6", "space_group": "C2/m", "property": "refractive index and optical absorption", "method": {"name": "r²SCAN+rVV10 by independent particles, moved to HSE06's gap, without excitons, local fields, phonons or spin–orbit coupling", "program": "dft", "known_error": "In our tests on 54 crystals with direct gaps over 1.2 eV, it missed the refractive index measured below the gap by 3% on average, while Abbe numbers were about a quarter too high, and absorption near the edge was often only half the measured."}, "notes": ["If p, d or f levels of Sb form a band edge, spin–orbit coupling mixes them, which can shrink the spread between polarisations.", "Coordinates of k are in the reciprocal axes of the conventional cell.", "The remaining notes are on the crystal's structure and ground state.", "Without spin–orbit coupling, a narrow gap in r²SCAN+rVV10 of a compound of Sb, Te, Hg or Tl can be too wide as well as too narrow."], "caution": "Some of these results are doubtful; see the notes after them.", "structure": {"cell": {"a": 6.958, "b": 11.932, "c": 8.023, "beta": 108.03}, "sites": [["K", "4g", 0, 0.1742, 0], ["Ti", "2c", 0, 0, 0.5], ["Sb", "4h", 0, 0.3311, 0.5], ["Se", "4i", 0.2349, 0, 0.3053], ["Se", "8j", 0.2256, 0.1526, 0.6979]], "relaxed_in": "r²SCAN+rVV10", "starting_structure": "a calculated one from the Alexandria database"}, "values": {"refractive_index_at_long_wavelengths": 3.64, "electronic_permittivity": 13.8, "refractive_index_at_589_nm": 2.01, "refractive_index_at_589_nm_by_polarisation": {"along a": 1.57, "along b": 1.57, "perpendicular to the ab plane": 2.89}, "birefringence_at_long_wavelengths": 1.557, "birefringence_at_589_nm": 1.319, "abbe_number": null, "onset_of_direct_absorption_at_1_per_μm_eV": 1.04, "onset_above_band_gap_eV": 0.05, "onset_of_direct_absorption_at_10_per_μm_eV": 1.1, "direct_absorption_at_589_nm_per_μm": 17, "efficiency_of_an_ideal_solar_cell_0.5_μm_thick_by_direct_absorption_percent": 29.6}, "ground_state": {"method": "r²SCAN+rVV10", "program": "dft", "energy_above_hull_meV_per_atom": 15, "magnetic_order": "none"}, "notes_on_the_results": {"notes": ["Every transition is moved up by 0.40 eV, which makes the least direct gap 1.04 eV, as in HSE06. The band gap in HSE06 is 0.99 eV, and without phonons nothing is absorbed between the two.", "The transition across r²SCAN+rVV10's least direct gap, at the zone-boundary point k = (0.5, 0.5, 0), is allowed: its Kane energy 2|p|²/m is 2.01 eV, as a mean over polarisations.", "Some polarisation reaches 1 per μm at 1.04 eV, and at 2.36 eV all of them do, a spread of 1.32 eV. The first polarisation lies along b and the last perpendicular to the ab plane, 90° apart.", "Up to 8 eV, the mean ε₂, smoothed by 0.1 eV, has peaks of 21 at 1.4 eV, 7.1 at 3.1 eV, 15 at 4.1 eV and 12 at 5.2 eV.", "Light of 589 nm lies above the direct gap, so the index there is the real part of a complex one, which we haven't tested and which can change fast with the wavelength. The mean index rises by 0.9199 from 656 to 486 nm, for an Abbe number of 1.1, which doesn't count, since the crystal absorbs at or near those wavelengths.", "The mean indices, the absorption, its onsets and the efficiency are from n and k averaged over the three principal polarisations, whose permittivities are the eigenvalues of the complex tensor. The electronic permittivity is the mean of those eigenvalues in the static limit, and so needn't be the mean index squared. At 589 nm the three polarisations have indices of 1.57, 1.57 and 2.89, and coefficients 4πk/λ of 24, 27 and 0.17 per μm. The onsets that are given for single polarisations are for linear ones, which needn't be these. Where the polarisations differ much, a real film or powder can be far from their mean, depending on its grains' size and orientation.", "Sunlight (AM1.5G) offers 48.9 mA/cm² above the band gap of 0.99 eV, of which a film 500 nm thick on a mirror, with no reflection at its front, absorbs 46.2 by direct transitions. With only the radiative loss of a perfect absorber with that gap, a film's efficiency would be 29.6%.", "The onsets share the error of HSE06's gap. In our tests on 27 semiconductors to which it gave under 1 eV, HSE06 missed the measured gap by 0.2 eV on average."]}, "run_times": {"this_property": ["HSE06 single point with band energies (11 atoms, 48 k-points, bands at 6 k-points): 27 s on 16 vCPUs (AMD EPYC).", "HSE06 single point (11 atoms, 48 k-points): 24 s on 16 vCPUs (Intel Xeon).", "r²SCAN+rVV10 single point with independent-particle optics (11 atoms, 100 k-points, 140 bands, k·p interpolation between the k-points): 64 s on 4 vCPUs (AMD EPYC).", "r²SCAN+rVV10 single point with independent-particle optics (11 atoms, 100 k-points, 1 k-point for the optics, 23 empty bands): 34 s on 4 vCPUs (AMD EPYC).", "Together these used 20 vCPU-minutes."]}}